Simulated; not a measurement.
{"formula": "(NH4)2PuCl6", "space_group": "Fm-3m", "property": "relaxed structure and formation energy", "method": {"name": "r²SCAN+rVV10", "program": "dft", "known_error": "On molecular and organic crystals with hydrogen in our tests, none with a Hubbard U, it put 14 formation energies 0.1 eV per atom below their measured enthalpies, and made volumes 5% too small, on average."}, "notes": ["A learned potential took the relaxation's first steps, and DFT finished it. No distortion of lower symmetry was looked for, except any that an order of spins or orbitals brings, so the crystal may be unstable against one.", "The values with spin–orbit coupling rest on a further run, with no atom moved and the spins started along c. All the others leave it out. With Pa to Cm we haven't tested the coupling's effect on the formation energy against measurement, and it can differ much between functionals and between programs.", "The hull is built from a list of measured and predicted phases of these elements, in the same method. Most of those were relaxed by a learned potential and then loosely by DFT, which in a few left the potential's cell as it was.", "In our tests the cohesive energies of Th to Cm missed by up to 1 eV per atom.", "The density takes Pu's mass number as 244.", "The formation energy leaves out zero-point energy, which matters with so much hydrogen, and in our tests those of compounds rich in N–H bonds lay 0.06 to 0.19 eV per atom below their measured enthalpies.", "The cohesive energy is relative to free atoms, and not to free molecules.", "Our list of phases has no other structure of this formula, so none was compared.", "A partly filled 5f shell has several states in r²SCAN, and a calculation can end in one that is up to 0.1 eV per atom above the lowest, with another gap and another ranking of the magnetic orders.", "The moments on plutonium are the spins alone, without the orbital moment, which opposes the spin and is usually as large or larger. The real moments on plutonium, and their order, may be quite different, or they may vanish.", "Plutonium has no stable isotope, so this crystal is radioactive.", "Its gap is called direct or indirect in the zone of the magnetic cell, which is twice as large as the crystal's primitive cell and folds its bands. r²SCAN puts the filled 5f levels of plutonium too high and the empty ones too low, so the real gap may be much wider than r²SCAN's, as it was by 1.5 to 2 eV in our tests of three dioxides.", "r²SCAN+rVV10 can choose the wrong magnetic order, or give one to a crystal that really has none."], "caution": "Some of these results are doubtful; see the notes after them.", "values": {"formation_energy_eV_per_atom": -1.13, "energy_above_hull_meV_per_atom": 1, "cohesive_energy_eV_per_atom": 3.47, "band_gap_eV": 0.85, "gap_is_direct": true, "least_direct_gap_eV": 0.85, "density_g_per_cm3": 3.14, "volume_Å3_per_atom": 15.34, "magnetic_order": "antiferromagnetic", "kind_of_order_is_decided_in_this_method": true, "net_moment_μB_per_formula_unit": 0.0, "formation_energy_with_spin_orbit_eV_per_atom": -1.149, "band_gap_with_spin_orbit_eV": 1.05, "dimensions_of_bonding": 0, "is_polar": false, "nearest_neighbours_Å": {"N–H": 1.03, "Pu–Cl": 2.58}, "neighbours": {"N": "4 H at 1.03 Å", "H": "1 N at 1.03 Å, facing 3 Cl at 2.80 Å (N–H···Cl 133°)", "Pu": "6 Cl at 2.58 Å [PuCl₆ octahedron]", "Cl": "1 Pu at 2.58 Å"}, "lowest_mixture_of_other_formulas": [{"formula": "NH4Cl", "space_group": "P-43m", "share_of_atoms": 0.706, "formation_energy_eV_per_atom": -0.706, "structure_is_from": "the Materials Project"}, {"formula": "PuCl4", "space_group": "C2/c", "share_of_atoms": 0.294, "formation_energy_eV_per_atom": -2.151, "structure_is_by_analogy": true}], "energy_above_that_mixture_meV_per_atom": 1}, "structure": {"cell": {"a": 10.142}, "sites": [["N", "8c", 0.25, 0.25, 0.25], ["H", "32f", 0.3084, 0.3084, 0.3084], ["Pu", "4a", 0, 0, 0], ["Cl", "24e", 0.2544, 0, 0]], "relaxed_in": "r²SCAN+rVV10", "before_relaxation": {"source": "a calculated one, made by putting other elements into a structure from the Materials Project or the Crystallography Open Database and relaxing it with the learned potential PET-OMat", "space_group": "Fm-3m", "cell": {"a": 10.416}, "sites": [["N", "8c", 0.25, 0.25, 0.25], ["H", "32f", 0.3073, 0.3073, 0.3073], ["Pu", "4a", 0, 0, 0], ["Cl", "24e", 0.2484, 0, 0]]}}, "notes_on_the_results": {"notes": ["The strongest bonds, judged by their lengths, form separate PuCl₆ and NH₄ groups, and the shortest contact between those is H–Cl at 2.80 Å. Between atoms other than H it is Cl–Cl at 3.52 Å.", "The formation energy is relative to N₂ molecules, H₂ molecules, distorted δ-Pu (not its usual form, antiferromagnetic in r²SCAN+rVV10, unlike the real metal) and Cl₂ molecules.", "In its magnetic order, a distortion strains the crystal by up to 0.7% and shifts atoms by up to 0.01 Å, which is averaged out in the structure that is given."]}, "run_times": {"relaxation_and_ground_state": ["r²SCAN+rVV10 single point, 2 runs (17 atoms, 4×4×4 k-mesh, spin-polarised): 30 s (light settings) and 41 s on 4 vCPUs (Intel Xeon).", "r²SCAN+rVV10 single point, 3 runs (spin-polarised): from 18 s (17 atoms, 6×6×6 k-mesh) to 42 s (34 atoms, 32 k-points, light settings) on 16 vCPUs (Intel Xeon), summing to 82 s.", "r²SCAN+rVV10 relaxation, 4 runs (spin-polarised): from 34 s (17 atoms, 6×6×6 k-mesh, 2 steps) to 2.6 min (34 atoms, 32 k-points, 7 steps) on 16 vCPUs (Intel Xeon), summing to 5.1 min.", "r²SCAN+rVV10 single point with band energies, 3 runs (34 atoms, spin-polarised): from 46 s (36 k-points, bands at 10 k-points) to 58 s (108 k-points, bands at 19 k-points) on 16 vCPUs (Intel Xeon), summing to 2.6 min.", "r²SCAN+rVV10+SOC single point with band energies, 2 runs (34 atoms, 36 k-points): 7.2 min (bands at 10 k-points) and 22 min (with a search for the band edges over many further k-points) on 16 vCPUs (Intel Xeon).", "Together these used 10 vCPU-hours."]}}